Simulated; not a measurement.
{"formula": "Cu2GaAlSe4", "space_group": "I-42m", "property": "point defect", "of": {"defect": "Mg on Al's site"}, "method": {"name": "HSE06 supercell at one k-point, with the atoms held where r²SCAN left them after a search in PBEsol, and corrected for its size", "program": "VASP 6.6.1, with our DFT code for the band gap and the permittivities, our DFT code for the step to the valence-band top, and pydefect 0.10.1 for the correction", "known_error": "Only two deep acceptors' levels were checked, which were 0.06 and 0.13 eV deeper than measured. Any check of this hybrid's levels against measurement, here or in the notes, used r²SCAN's step from the supercell's highest filled level to the valence-band top. None was repeated with the hybrid's own step, which is used here. That step is calculated in our DFT code, and is taken to be the same in VASP."}, "notes": ["Charges from +1 to −1 were calculated, in a supercell of 48 atoms whose images lie 10.4 Å apart. There, at one mean-value k-point, away from Γ, VASP relaxed eight defect structures with PBEsol, and then, with r²SCAN, the best at each charge that the defect held. A relaxation stops, often at its first step in the second functional, once it is predicted to gain under 4 meV more in the first or 8 meV in the second, and that gain is counted. One that runs out of steps may have up to 50 meV left. The size correction (after Kumagai and Oba) uses a static permittivity of 9.9 to 10.7 by axis.", "Only the nearest neighbours are listed, so longer bonds may be left out.", "The remaining notes are on the crystal's structure and ground state.", "r²SCAN puts Cu's and Ag's filled d levels too high, so such a compound's gap is typically 0.6 to 1.1 eV too narrow, and can close."], "caution": "Some of these results are doubtful; see the notes after them.", "values": {"host_band_gap_eV": 1.37, "stable_charges": [0, -1], "transition_levels": [{"charges": "0/-1", "above_valence_band_eV": null, "below_conduction_band_eV": null}]}, "structure": {"cell": {"a": 5.542, "c": 11.294}, "sites": [["Cu", "4d", 0, 0.5, 0.25], ["Ga", "2a", 0, 0, 0], ["Al", "2b", 0, 0, 0.5], ["Se", "8i", 0.2481, 0.2481, 0.3728]], "relaxed_in": "r²SCAN", "starting_structure": "a calculated one from the Alexandria database"}, "ground_state": {"method": "r²SCAN", "program": "our DFT code", "energy_above_hull_meV_per_atom": 13, "magnetic_order": "none"}, "notes_on_the_results": {"notes": ["VASP then ran HSE06 on two of the defect's structures and on the perfect cell, with the atoms held. Those are the states that were stable in r²SCAN or might become so, and the hybrid hasn't tested any other charge. The valence-band top is the perfect cell's highest level, moved by HSE06's own step from its k-point to the true top, and the gap of 1.4 eV is HSE06's by our DFT code. The step from the perfect cell's highest filled level to the valence-band top is 0.32 eV, by two HSE06 runs in our DFT code on r²SCAN's structures: the perfect supercell at its one k-point, and the crystal's own cell on a k-mesh. Having only one k-point shifts that level, usually downwards through the exact exchange, and counting the step from it cancels that error.", "A carrier that is widely spread in r²SCAN isn't shown to be localised in the hybrid. In so small a cell its exchange with itself and the size correction then make its level too deep, so that isn't settled. In our tests such acceptors came out 0.15 to 0.35 eV deeper than measured.", "As the Fermi level rises through the gap, the defect's charge goes from 0 to −1. (0/−1) isn't settled, and came out 0.07 eV above the valence-band top and 1.30 eV below the conduction-band bottom. No positive state was found to be stable in the gap.", "Counting from the valence-band top, the study from r²SCAN's energies, in the same gap, has (0/−1) not settled.", "At a charge of −1, it has 4 Se at 2.53 Å, where Al had 4 Se at 2.42 Å. At a charge of 0, with one unpaired electron and 73% of the atoms' spin on four Cu and four Se, it has 4 Se at 2.54 Å, where Al had 4 Se at 2.42 Å.", "The remaining notes are on the crystal's structure and ground state.", "Another structure of this formula, one from the Materials Project in space group I-4, lies 12 meV per atom below the crystal."]}, "run_times": {"this_property": ["Our DFT code, r²SCAN single point (8 atoms, 75 k-points): 7 s on 4 vCPUs (AMD EPYC).", "Our DFT code, HSE06 single point with band energies (8 atoms, 5×5×5 k-mesh, bands at 1 k-point): 75 s on 16 vCPUs (AMD EPYC).", "Our DFT code, r²SCAN single point with band energies (8 atoms, 147 k-points, bands at 4 k-points): 8 s on 4 vCPUs (AMD EPYC).", "Our DFT code, r²SCAN DFPT Γ-point phonons, permittivity and Born charges with their ground state (8 atoms, 245 k-points, further k-points of its own for the field's response): 2.5 min on 16 vCPUs (Intel Xeon).", "pydefect, finite-size charge corrections, 14 runs: 2 to 3 s each on 4 vCPUs, summing to 30 s.", "Our DFT code, HSE06 single point of the perfect supercell for the step to the valence-band top (48 atoms, 1 k-point): 23 s on 16 vCPUs (Intel Xeon).", "Our DFT code, HSE06 single point with band edges for the step to the valence-band top (8 atoms, 125 k-points): 22 s on 16 vCPUs (Intel Xeon).", "Its runs, timed or not, include those on the perfect crystal, and the semilocal search for the defect's structures."]}}